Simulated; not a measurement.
{"formula": "C12H14Cl2O5S", "space_group": "P-1", "property": "spin–orbit splittings at the band edges", "method": {"name": "r²SCAN with spin–orbit coupling", "program": "dft", "known_error": "In our tests on 11 semiconductors with no atom heavier than tellurium, r²SCAN's split-off energies were typically 5% under the measured ones (in Carrier and Wei, arXiv:cond-mat/0403409), while its gaps are usually too narrow, and its spin splittings have had only one test against measurement (Sakano et al., arXiv:1205.3005)."}, "notes": ["The bands, and so the gap, were made self-consistent with spin–orbit coupling, with no atom moved.", "The crystal has an inversion, which with time reversal keeps every level twofold, so no band's spins are split.", "Coordinates of k are in the reciprocal axes of the conventional cell.", "The remaining notes are on the crystal's structure and ground state.", "In a crystal of molecules, the gap in r²SCAN+rVV10 was typically 35 to 45% narrower than by G₀W₀ in our tests."], "values": {"r²SCAN_gap_without_the_coupling_eV": 2.33, "r²SCAN_gap_with_the_coupling_eV": 2.33, "valence_top_at": "zone-boundary point k = (0, 0.5, −0.5)", "conduction_bottom_at": "zone-boundary point k = (0.5, 0, −0.5)", "valence_spin_splitting_meV": 0, "valence_spin_splitting_coefficient_α_eV_Å": 0, "conduction_spin_splitting_meV": 0, "conduction_spin_splitting_coefficient_α_eV_Å": 0}, "structure": {"cell": {"a": 7.981, "b": 8.833, "c": 11.183, "alpha": 106.33, "beta": 103.83, "gamma": 103.99}, "sites": [["C", "2i", 0.0058, 0.219, 0.0988], ["C", "2i", 0.0154, 0.0846, 0.7502], ["C", "2i", 0.0239, 0.8328, 0.0361], ["C", "2i", 0.1109, 0.1516, 0.8974], ["C", "2i", 0.1462, 0.7769, 0.8612], ["C", "2i", 0.1885, 0.9406, 0.2703], ["C", "2i", 0.1948, 0.881, 0.131], ["C", "2i", 0.2097, 0.3977, 0.5413], ["C", "2i", 0.2637, 0.8406, 0.3497], ["C", "2i", 0.3187, 0.8185, 0.9545], ["C", "2i", 0.3446, 0.8701, 0.0893], ["C", "2i", 0.4311, 0.4532, 0.7859], ["H", "2i", 0.0334, 0.9652, 0.7052], ["H", "2i", 0.0762, 0.1714, 0.7071], ["H", "2i", 0.1391, 0.2495, 0.1701], ["H", "2i", 0.1107, 0.4194, 0.5909], ["H", "2i", 0.1875, 0.4339, 0.455], ["H", "2i", 0.2037, 0.2673, 0.5107], ["H", "2i", 0.2416, 0.7297, 0.7171], ["H", "2i", 0.3116, 0.4656, 0.8139], ["H", "2i", 0.3992, 0.1492, 0.3184], ["H", "2i", 0.4087, 0.8647, 0.3646], ["H", "2i", 0.4344, 0.8134, 0.9209], ["H", "2i", 0.4277, 0.3235, 0.7552], ["H", "2i", 0.4044, 0.1199, 0.8657], ["H", "2i", 0.4433, 0.4678, 0.1328], ["O", "2i", 0.1243, 0.7348, 0.7318], ["O", "2i", 0.2763, 0.1897, 0.9515], ["O", "2i", 0.2902, 0.1112, 0.3426], ["O", "2i", 0.4285, 0.7013, 0.6978], ["O", "2i", 0.4909, 0.0901, 0.82], ["S", "2i", 0.4349, 0.5238, 0.6508], ["Cl", "2i", 0.1508, 0.6201, 0.2648], ["Cl", "2i", 0.2418, 0.9023, 0.5101]], "relaxed_in": "r²SCAN+rVV10", "starting_structure": "a measured one from the Crystallography Open Database"}, "ground_state": {"method": "r²SCAN+rVV10", "program": "dft", "energy_above_hull_meV_per_atom": 225, "magnetic_order": "none"}, "notes_on_the_results": {"notes": ["Without the coupling, neither edge is a threefold level that lies clear of the other bands, so no split-off energy is given.", "The remaining notes are on the crystal's structure and ground state.", "Its volume ends 7% smaller than in the measured structure from which it began. The calculation leaves out thermal and zero-point expansion."]}, "run_times": {"this_property": ["r²SCAN single point, 2 runs (68 atoms): 12 s (18 k-points) and 34 s (60 k-points) on 16 vCPUs (Intel Xeon).", "r²SCAN single point with band energies, 2 runs (68 atoms, 18 k-points): 33 s (bands at 51 k-points) and 66 s (bands at 93 k-points) on 16 vCPUs (Intel Xeon).", "r²SCAN+SOC single point with band energies (68 atoms, 18 k-points, with a search for the band edges over many further k-points): 72 s on 16 vCPUs (Intel Xeon).", "Together these used 58 vCPU-minutes."]}}